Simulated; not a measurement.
{"film": "amorphous InGaZnO₄ of low density (5.53 g/cm³)", "defect": "one or two trapped holes", "series": "Trapped holes in amorphous InGaZnO₄ of low density (5.53 g/cm³), from site to site", "method": "Plane-wave PAW DFT in our DFT code, at the one k-point (¼, ¼, ¼) and at the film's own fixed lattice. r²SCAN found the structures, with the middle of a smooth cutoff at 330 eV in the searches and then at 540 eV. HSE06, DD-PBE0 and HISS are single points at those structures, at 510 eV. DD-PBE0 has 1/ε∞ = 0.292 of exact exchange, by the film's calculated ε∞, and HISS is a double range-separated hybrid. An even number of electrons was relaxed without spin, and then tested for a lower magnetic state in r²SCAN, but not in the hybrids. \"HSE06, relaxed\" is no single point, but has each structure converged again in HSE06. At each charge DFT relaxed starting structures about the site. Where a first round of those gave a form of the wanted sort, with an even number of electrons, a learned potential proposed more. The lowest form of that sort was taken, which needn't be the lowest in the cell. Where hops were searched, it then settled, step by step, into any lower minimum that it reaches with its charge kept, either over less than 0.2 eV or, if that minimum is no hop away, by a way no higher than its lowest hop. The film wasn't annealed about it. No atom comes or goes, and charge 0 is the perfect film. At +2 two O are bonded, as a peroxide. The first starts lay within about 3.5 Å of the chosen O, and were followed wherever they relaxed to. At +1 one hole is trapped, within 4.2 Å of the chosen O, and may lie on other atoms. A single hole counts as trapped if two atoms have at least 0.45 of its spin in r²SCAN, by Hirshfeld's moments. r²SCAN tends to spread a hole, and to distort the film too little about it. It may find none where a hybrid would, and the hybrids' single points may bind one too weakly. That, or a missed form, would make the correlation energy U too low. So a hole was also relaxed in HSE06 directly, with the metals pushed back from one O near the defect, and the spin set there. It began from r²SCAN's lowest minimum, or from the form with no hole, and r²SCAN's starts may include its result. In \"HSE06, relaxed\", levels and comparisons between sites take the lower of the two forms, unless that hole went over 4.2 Å away. Where it's over 0.1 eV the lower, those comparisons leave out the other methods' values that involve this charge, as a film's means always do. They leave out those values in every method where HSE06's hole didn't stay at the defect, and r²SCAN's lies over 0.2 eV above one that spread or went elsewhere. A formation energy has the Fermi level at the same method's conduction edge and has Kumagai and Oba's correction for a charge's images. A level (q/q′) is the Fermi level at which those charges' lowest forms tie. Unless they say otherwise, levels are counted from the same method's conduction edge in the perfect cell, with its atoms at rest, so a positive one is in the band. The valence edge is that cell's highest filled level, and a level under it means that the holes would rather be in the band. Two charges' forms may lie at different places, and what is calculated from both then includes the energy of that move. The edges are from a 2×2×2 mesh through Γ. Electrons that spread over more than a quarter of the atoms are the band's, and give no value. Atoms' charges and spins, lengths and harmonic wavenumbers are r²SCAN's, the last with all but the defect's own atoms held. A free energy adds the ideal gases, those atoms' modes and an O₂'s spin states, less the chosen O's three modes for each O of the film that those atoms include or replace, and no other change in the film's vibrations or edges. To see whether the glass itself had relaxed, each of r²SCAN's forms was undone and relaxed, which can miss a gain. A form one hop away wasn't, and may include one. It's the end of a hop that was recorded, and others may end lower. In, Ga and Zn count as bonded to O, F or N within 2.65, 2.35 and 2.5 Å, and to Cl within 0.35 more. Two anions are bonded within 2.1 Å, or 2.3 with Cl. A metal's count of O leaves out an added O₂. Its bond to O is broken or made if it passes that length by 0.15 Å on both sides. Coordinates are in Å from the middle of the defect's anions, or from the O that has most of a lone hole, as are a form's distances to the chosen site and to other forms. The film's change leaves out any atom that is added or taken out, with its bonds.", "film's_making": "The film is modelled by 8 cubic, periodic and stoichiometric cells of 168 atoms, with no surface and no hydrogen of their own. A learned potential cooled each from a melt, at 10 K/ps from 1,900 to 700 K, in a swollen box that it then released, which left it less dense, with wider voids. r²SCAN relaxed the cells to zero pressure, though a cube keeps a shear stress of about 1 GPa, and aged them: it put a vacancy (neutral, and +2) or a proton at each O, or a hydride beside each metal atom, relaxed, undid that and relaxed again, and kept any form that was over 0.04 eV lower with no O–O or metal–metal bond. A wider search can still find lower ones. A sputtered or ALD film isn't made so, and its structure may differ.", "known_errors": "At 30 sites of ten such defects in three compositions, r²SCAN's search was repeated with up to twice the starts and other random shakes. Of their 55 forms, 51 kept their energy within 0.05 eV. The other four differed by 0.3 to 0.5 eV (20 to 35% of r²SCAN's mean gap), two each way, so a search can miss a lower form. In cells four times as large, relaxed again in r²SCAN at the lower cutoff and with no new search, 55 formation energies moved by 0.13 eV, and 39 levels by 0.12 (root mean squares; both about 9% of that gap). Those of charged added O, of two holes and of two trapped electrons moved by up to 0.5. One lone hole spread further there. At the same structures, 16 r²SCAN levels differed in VASP by 0.04 eV, and 47 formation energies by 0.08 (root mean squares; 3 and 6% of that gap). From each method's conduction edge, 27 two-electron levels of added O, and of N, F or Cl in an O's place, lay on average 0.60 eV higher in r²SCAN than in the RPA with G₀W₀'s edge, and 0.42 higher in HSE06 (20 and 14% of G₀W₀'s gap). DD-PBE0's and HISS's differed from the RPA's by 2 and 4% of it (root mean squares).", "lab_check": "No energy or level of this defect in an amorphous film was compared with a measurement, so those and their trends with composition are unchecked. We found no sound measured energy of a peroxide of In, Ga or Zn. In crystals, the enthalpies of making Li₂O₂, SrO₂ and BaO₂ from their metals' oxides and O₂ were compared with measured ones, at 298 K and with r²SCAN's harmonic modes. HSE06's were too high by 0.29 eV for each added O (a root mean square; 49% of their size), which misses our bar of 0.2 eV, DD-PBE0's by 49%, HISS's by 41% and r²SCAN's by 27%. HSE06's changes between metals were off by 17% of the measured changes, within our bar of 50%. In crystalline β-Ga₂O₃ a spin resonance is put down to a hole that traps itself on one O, though that is disputed. r²SCAN's search found none there, which is a miss. HSE06's direct relaxation was added after that, and so doesn't count, but traps one, with its level 0.14 eV (3% of the gap) over the valence edge. HSE06's gap of amorphous InGaZnO₄ is 21% under measured ones, and DD-PBE0's and HISS's are 8 to 9% over.", "cell": {"atoms": "In24 Ga24 Zn24 O96", "side_Å": 13.13, "film's_density_g/cm³": 5.53}, "site": "cell 3, site 100, an O that was chosen for having the largest share of its cell's highest filled level in r²SCAN", "that_O_in_the_perfect_film": {"its_metals_(and_how_many_O_each_has)": "Ga at 1.84 Å (4 O), Zn at 1.87 Å (4 O), Zn at 1.91 Å (4 O)", "Bader_charge_e": -1.28, "electron's_potential_energy_over_the_mean_at_O_eV": 0.44, "atoms_within_3.5_Å_of_it_xyz": "O 0.00 0.00 0.00; Ga -0.95 -1.49 -0.50; Zn -0.31 0.58 1.75; Zn 0.59 1.47 -1.07; O 1.70 -1.02 -1.89; O -2.63 -0.60 -0.86; O -0.66 -2.61 0.94; O -2.29 1.05 1.81; Zn -1.61 -0.27 -2.70; O 0.89 1.92 2.34; O -0.04 0.97 -3.01; O -0.99 -2.09 -2.23; O 0.23 3.24 -0.29; O 2.55 -1.96 0.98; Ga 3.04 -1.28 -0.73"}, "cell's_gap_eV": {"r²SCAN": 1.5, "HSE06": 2.61, "DD-PBE0": 3.72, "HISS": 3.56, "HSE06, relaxed": 2.78}, "calculated_static_permittivity_in_the_correction": 11.0, "charges": [{"charge": "+2", "starting_structures": "47, of which 3 shared their charge with a band, or had no bond to hold it", "it_is": "a peroxide ion", "bonds": ["O–O at 1.490 Å"], "its_anions": [{"atom": "O", "its_metals_(and_how_many_O_each_has)": "Zn at 1.91 Å (4 O), Zn at 2.09 Å (5 O)", "Bader_charge_e": -0.66}, {"atom": "O", "its_metals_(and_how_many_O_each_has)": "Ga at 1.92 Å (4 O), Zn at 2.01 Å (4 O)", "Bader_charge_e": -0.72}], "from_the_chosen_site_Å": 2.25, "film's_change": {"furthest_move": "O by 1.65 Å", "move_over_0.5_Å": "3 O, 1 Ga and 1 Zn", "bonds_broken": "1 Ga–O", "bonds_made": "1 In–O, 1 Ga–O and 3 Zn–O"}, "atoms_within_3.5_Å_xyz": "O 0.01 -0.50 -0.55; O -0.01 0.50 0.55; Zn -1.53 -1.44 0.07; Ga -0.57 2.21 -0.13; Zn 1.31 0.08 2.01; Zn -0.18 0.21 -2.50; O -0.86 1.95 -1.90; O -1.45 -1.60 2.08; O 2.81 1.45 -0.28; O -3.21 -0.39 0.24; O 1.42 -1.89 2.24; O 0.79 3.22 0.58; O 0.53 -1.67 -3.03", "its_own_atoms'_wavenumbers_cm⁻¹": [859, 554, 489, 308, 290, 214], "formation_energy_eV": {"r²SCAN": 3.03, "HSE06": 3.43, "DD-PBE0": 4.41, "HISS": 4.46, "HSE06, relaxed": 3.44}, "of_which_the_images'_correction_in_r²SCAN_eV": 0.45}, {"charge": "+1", "starting_structures": "11", "atoms_with_at_least_0.1_of_the_hole's_spin": [{"atom": "O", "its_metals_(and_how_many_O_each_has)": "Zn at 1.93 Å (4 O), Zn at 2.04 Å (5 O), Ga at 2.11 Å (5 O)", "Bader_charge_e": -0.87, "spin": 0.66}, {"atom": "O", "its_metals_(and_how_many_O_each_has)": "Ga at 1.82 Å (4 O), Ga at 1.86 Å (4 O), Zn at 2.22 Å (5 O)", "Bader_charge_e": -1.22, "spin": 0.15, "from_the_first_Å": 2.43}], "from_the_chosen_site_Å": 0.36, "film's_change": {"furthest_move": "O by 0.66 Å", "move_over_0.5_Å": "2 O and 1 Ga", "bonds_made": "1 Ga–O and 1 Zn–O"}, "atoms_within_3.5_Å_xyz": "O 0.00 0.00 0.00; Zn 0.02 0.55 1.85; Zn 0.95 1.55 -0.93; Ga -1.08 -1.78 -0.34; O 1.95 -0.37 -1.40; O -2.42 -0.45 -0.76; O -0.35 -2.49 1.21; Zn -1.26 -0.15 -2.49; O -1.92 1.10 1.93; O -0.64 -1.99 -2.08; O 0.25 1.12 -2.87; O 1.31 1.86 2.29; Zn -3.15 0.85 0.48; O 0.46 3.27 -0.14", "formation_energy_eV": {"r²SCAN": 1.52, "HSE06": 1.94, "DD-PBE0": 2.42, "HISS": 2.44, "HSE06, relaxed": 1.95}, "of_which_the_images'_correction_in_r²SCAN_eV": 0.12, "the_hole_as_it_relaxed_in_HSE06_directly,_with_that_method's_lengths_and_spins": {"atoms_with_at_least_0.1_of_the_hole's_spin": [{"atom": "O", "its_metals_(and_how_many_O_each_has)": "Zn at 1.95 Å (4 O), Zn at 2.09 Å (5 O), Ga at 2.18 Å (5 O)", "spin": 0.8}], "from_the_chosen_site_Å": 0.39, "from_the_other_charges'_forms_Å": {"+2": 2.6}, "film's_change": {"furthest_move": "O by 0.69 Å", "move_over_0.5_Å": "1 O and 1 Ga", "bonds_made": "1 Ga–O and 1 Zn–O"}, "formation_energy_eV": {"HSE06, relaxed": 1.95}}}], "between_the_charges'_forms_in_r²SCAN_Å": {"+2 and +1": 2.6}, "levels_from_the_conduction_edge_eV": {"(+2/0)": {"r²SCAN": -1.51, "HSE06": -1.72, "DD-PBE0": -2.2, "HISS": -2.23, "HSE06, relaxed": -1.72}, "(+2/+1)": {"r²SCAN": -1.51, "HSE06": -1.49, "DD-PBE0": -1.99, "HISS": -2.02, "HSE06, relaxed": -1.49}, "(+1/0)": {"r²SCAN": -1.52, "HSE06": -1.94, "DD-PBE0": -2.42, "HISS": -2.44, "HSE06, relaxed": -1.95}}, "those_levels_over_the_valence_edge_eV": {"(+2/0)": {"r²SCAN": -0.02, "HSE06": 0.9, "DD-PBE0": 1.52, "HISS": 1.33, "HSE06, relaxed": 1.06}, "(+2/+1)": {"r²SCAN": -0.01, "HSE06": 1.12, "DD-PBE0": 1.73, "HISS": 1.54, "HSE06, relaxed": 1.29}, "(+1/0)": {"r²SCAN": -0.02, "HSE06": 0.67, "DD-PBE0": 1.31, "HISS": 1.12, "HSE06, relaxed": 0.82}}, "correlation_energy_U,_the_second_electron's_level_less_the_first's_eV": {"r²SCAN": -0.01, "HSE06": -0.44, "DD-PBE0": -0.42, "HISS": -0.42, "HSE06, relaxed": -0.47}, "notes": ["In r²SCAN the level (+2/0) is under the valence edge, so that charge's holes would rather be in the band.", "In r²SCAN the level (+2/+1) is under the valence edge, so that charge's holes would rather be in the band.", "In r²SCAN the level (+1/0) is under the valence edge, so that charge's holes would rather be in the band.", "HSE06's relaxation of the perfect film moved an atom by 0.6 Å, so its formation energies may include a change of the film's own."], "note_on_the_runs": "A run of rough relaxations has up to four, with the time of all and the steps of the longest.", "run_times": ["rough r²SCAN relaxations of a search, in our DFT code, 31 runs (168 atoms): 171 to 1,165 s each on 4 vCPUs (AMD EPYC, Intel Xeon).", "relaxations with a learned potential, and not DFT (168 atoms): 6 s on one shared H100.", "r²SCAN relaxation and single point, in our DFT code, 3 runs (168 atoms): 216 to 337 s each on 8 vCPUs (AMD EPYC, Intel Xeon).", "single points in HSE06, DD-PBE0, HISS, with the search for lower states, in our DFT code, 2 runs (168 atoms): 80 to 106 s each on one H100.", "HSE06 relaxation and single point, in our DFT code, 3 runs (168 atoms): 36 to 70 s each on one H100.", "r²SCAN force constants by finite differences, in our DFT code, 2 runs (168 atoms): 178 to 983 s each on 8 vCPUs (AMD EPYC, Intel Xeon).", "rough r²SCAN relaxations of a search, in our DFT code (168 atoms): 63 s on 8 vCPUs (AMD EPYC).", "single points in HSE06, DD-PBE0, HISS, with the search for lower states, in our DFT code (168 atoms): 55 s on one H200.", "HSE06 relaxation and single point, in our DFT code (168 atoms): 26 s on one H200.", "single points in r²SCAN, HSE06, DD-PBE0, HISS, with the search for lower states, in our DFT code (168 atoms): 135 s on one H200.", "single points in HSE06, with the search for lower states, in our DFT code (168 atoms): 38 s on one H200."]}